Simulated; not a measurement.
{"series": "He crossing amorphous conductors", "what_changes": "the host", "about": "These values are gathered from the members' own records, and the series may have further members that aren't given here. A pair of members is compared in the methods that have both. The methods disagree on it if two put it in opposite orders, each by more than any stated margin, and it's otherwise too close to tell if one is within that margin. Signs are counted likewise. A percentage is null where the mean size is within the margin. Agreement between methods doesn't show that they're right.", "quantities": [{"quantity": "the solution energy at a cell's lowest site, from the element's gas (or diamond, or α-boron), in eV", "methods_and_checks": [{"for": ["amorphous Co₅₅W₄₅"], "about": "Plane-wave PAW DFT in VASP 6.6.1, as means over periodic cells of 100 to 120 atoms that learned potentials quenched. The learned potential PET-MAD-S 1.6 mapped the guest's sites and hops. PBEsol chose among them, and relaxed the lowest site and the highest saddle. r²SCAN and RPBE are single points on those structures, scaled to their own volumes of the host, and may themselves prefer others. r²SCAN overstates this host's moments. No value includes vibrations, and the search can miss a lower site or chain. Between the cells of one glass, the activation energy of diffusion has a standard deviation of about 15%. The solution energy's is 0.06 eV for H in alloys and 0.2 eV in nitrides and carbides (of a typical 0.4 eV), 0.2 to 0.3 eV for N, O and F (about 10%), 0.3 to 0.4 eV for B, C and Cl (35 to 50%), and 0.2, 0.45 and 0.7 eV for He, S and Ar (about 20%). Br's is 0.7 eV, as large as its typical value. A smaller difference between two hosts may be chance. This sort of case hasn't been checked against measurements. For H in metallic glasses, the same calculation mostly gave barriers that were too high, by 30 to 80%, and too low a D."}, {"for": ["amorphous MoN", "amorphous Ru₅₀Ta₅₀", "amorphous TaN", "amorphous Ta₂N", "amorphous Ta₃₆Si₁₄N₅₀", "amorphous Ta₄N₅", "amorphous TiN", "amorphous Ti₃₅Al₁₅N₅₀", "amorphous Ti₃₅Si₂₂N₄₃", "amorphous Ti₃₇Al₂₇C₃₆", "amorphous Ti₄₂Si₈N₅₀", "amorphous WN", "amorphous WSi₂", "amorphous W₂N"], "about": "Plane-wave PAW DFT in VASP 6.6.1, as means over periodic cells of 100 to 120 atoms that learned potentials quenched. The learned potential PET-MAD-S 1.6 mapped the guest's sites and hops. r²SCAN chose among them, and relaxed the lowest site and the highest saddle. PBEsol and RPBE are single points on those structures, scaled to their own volumes of the host, and may themselves prefer others. No value includes vibrations, and the search can miss a lower site or chain. Between the cells of one glass, the activation energy of diffusion has a standard deviation of about 15%. The solution energy's is 0.06 eV for H in alloys and 0.2 eV in nitrides and carbides (of a typical 0.4 eV), 0.2 to 0.3 eV for N, O and F (about 10%), 0.3 to 0.4 eV for B, C and Cl (35 to 50%), and 0.2, 0.45 and 0.7 eV for He, S and Ar (about 20%). Br's is 0.7 eV, as large as its typical value. A smaller difference between two hosts may be chance. This sort of case hasn't been checked against measurements. For H in metallic glasses, the same calculation mostly gave barriers that were too high, by 30 to 80%, and too low a D."}], "members": [{"member": "amorphous Co₅₅W₄₅"}, {"member": "amorphous MoN", "note": "Its record lists doubts.", "r²SCAN": 0.95, "PBEsol": 0.91, "RPBE": 1.15}, {"member": "amorphous Ru₅₀Ta₅₀", "note": "Its record lists doubts.", "r²SCAN": 2.69, "PBEsol": 2.64, "RPBE": 2.78}, {"member": "amorphous TaN", "note": "Its record lists doubts.", "r²SCAN": 0.7, "PBEsol": 0.69, "RPBE": 0.89}, {"member": "amorphous Ta₂N", "note": "Its record lists doubts.", "r²SCAN": 1.23, "PBEsol": 1.32, "RPBE": 1.36}, {"member": "amorphous Ta₃₆Si₁₄N₅₀", "note": "Its record lists doubts.", "r²SCAN": 0.69, "PBEsol": 0.64, "RPBE": 0.85}, {"member": "amorphous Ta₄N₅", "note": "Its record lists doubts.", "r²SCAN": 0.72, "PBEsol": 0.68, "RPBE": 0.88}, {"member": "amorphous TiN", "r²SCAN": 0.89, "PBEsol": 0.85, "RPBE": 1.03}, {"member": "amorphous Ti₃₅Al₁₅N₅₀", "note": "The mean activation energies are over only 2 of the 3 cells. Its record lists doubts.", "r²SCAN": 0.66, "PBEsol": 0.62, "RPBE": 0.79}, {"member": "amorphous Ti₃₅Si₂₂N₄₃", "note": "Its record lists doubts.", "r²SCAN": 0.42, "PBEsol": 0.4, "RPBE": 0.56}, {"member": "amorphous Ti₃₇Al₂₇C₃₆", "note": "Its record lists doubts.", "r²SCAN": 1.4, "PBEsol": 1.37, "RPBE": 1.54}, {"member": "amorphous Ti₄₂Si₈N₅₀", "note": "Its record lists doubts.", "r²SCAN": 0.48, "PBEsol": 0.37, "RPBE": 0.58}, {"member": "amorphous WN", "r²SCAN": 0.76, "PBEsol": 0.72, "RPBE": 0.96}, {"member": "amorphous WSi₂", "note": "Its record lists doubts.", "r²SCAN": 1.19, "PBEsol": 1.17, "RPBE": 1.31}, {"member": "amorphous W₂N", "note": "The mean activation energies are over only 2 of the 3 cells. Its record lists doubts.", "r²SCAN": 0.98, "PBEsol": 0.96, "RPBE": 1.18}]}, {"quantity": "the activation energy of permeation: the highest saddle on the lowest endless chain, from the element's gas (or diamond, or α-boron), in eV", "methods_and_checks": [{"for": ["amorphous Co₅₅W₄₅"], "about": "Plane-wave PAW DFT in VASP 6.6.1, as means over periodic cells of 100 to 120 atoms that learned potentials quenched. The learned potential PET-MAD-S 1.6 mapped the guest's sites and hops. PBEsol chose among them, and relaxed the lowest site and the highest saddle. r²SCAN and RPBE are single points on those structures, scaled to their own volumes of the host, and may themselves prefer others. r²SCAN overstates this host's moments. No value includes vibrations, and the search can miss a lower site or chain. Between the cells of one glass, the activation energy of diffusion has a standard deviation of about 15%. The solution energy's is 0.06 eV for H in alloys and 0.2 eV in nitrides and carbides (of a typical 0.4 eV), 0.2 to 0.3 eV for N, O and F (about 10%), 0.3 to 0.4 eV for B, C and Cl (35 to 50%), and 0.2, 0.45 and 0.7 eV for He, S and Ar (about 20%). Br's is 0.7 eV, as large as its typical value. A smaller difference between two hosts may be chance. This sort of case hasn't been checked against measurements. For H in metallic glasses, the same calculation mostly gave barriers that were too high, by 30 to 80%, and too low a D."}, {"for": ["amorphous MoN", "amorphous Ru₅₀Ta₅₀", "amorphous TaN", "amorphous Ta₂N", "amorphous Ta₃₆Si₁₄N₅₀", "amorphous Ta₄N₅", "amorphous TiN", "amorphous Ti₃₅Al₁₅N₅₀", "amorphous Ti₃₅Si₂₂N₄₃", "amorphous Ti₃₇Al₂₇C₃₆", "amorphous Ti₄₂Si₈N₅₀", "amorphous WN", "amorphous WSi₂", "amorphous W₂N"], "about": "Plane-wave PAW DFT in VASP 6.6.1, as means over periodic cells of 100 to 120 atoms that learned potentials quenched. The learned potential PET-MAD-S 1.6 mapped the guest's sites and hops. r²SCAN chose among them, and relaxed the lowest site and the highest saddle. PBEsol and RPBE are single points on those structures, scaled to their own volumes of the host, and may themselves prefer others. No value includes vibrations, and the search can miss a lower site or chain. Between the cells of one glass, the activation energy of diffusion has a standard deviation of about 15%. The solution energy's is 0.06 eV for H in alloys and 0.2 eV in nitrides and carbides (of a typical 0.4 eV), 0.2 to 0.3 eV for N, O and F (about 10%), 0.3 to 0.4 eV for B, C and Cl (35 to 50%), and 0.2, 0.45 and 0.7 eV for He, S and Ar (about 20%). Br's is 0.7 eV, as large as its typical value. A smaller difference between two hosts may be chance. This sort of case hasn't been checked against measurements. For H in metallic glasses, the same calculation mostly gave barriers that were too high, by 30 to 80%, and too low a D."}], "members": [{"member": "amorphous Co₅₅W₄₅"}, {"member": "amorphous MoN", "note": "Its record lists doubts.", "r²SCAN": 3.94, "PBEsol": 3.73, "RPBE": 3.97}, {"member": "amorphous Ru₅₀Ta₅₀", "note": "Its record lists doubts.", "r²SCAN": 4.13, "PBEsol": 3.91, "RPBE": 4.18}, {"member": "amorphous TaN", "note": "Its record lists doubts.", "r²SCAN": 3.87, "PBEsol": 3.69, "RPBE": 3.99}, {"member": "amorphous Ta₂N", "note": "Its record lists doubts.", "r²SCAN": 4.01, "PBEsol": 3.91, "RPBE": 4.14}, {"member": "amorphous Ta₃₆Si₁₄N₅₀", "note": "Its record lists doubts.", "r²SCAN": 3.3, "PBEsol": 3.13, "RPBE": 3.4}, {"member": "amorphous Ta₄N₅", "note": "Its record lists doubts.", "r²SCAN": 3.61, "PBEsol": 3.38, "RPBE": 3.61}, {"member": "amorphous TiN", "r²SCAN": 3.05, "PBEsol": 2.89, "RPBE": 3.09}, {"member": "amorphous Ti₃₅Al₁₅N₅₀", "note": "The mean activation energies are over only 2 of the 3 cells. Its record lists doubts.", "r²SCAN": 2.76, "PBEsol": 2.68, "RPBE": 2.84}, {"member": "amorphous Ti₃₅Si₂₂N₄₃", "note": "Its record lists doubts.", "r²SCAN": 2.77, "PBEsol": 2.55, "RPBE": 2.8}, {"member": "amorphous Ti₃₇Al₂₇C₃₆", "note": "Its record lists doubts.", "r²SCAN": 2.81, "PBEsol": 2.67, "RPBE": 2.84}, {"member": "amorphous Ti₄₂Si₈N₅₀", "note": "Its record lists doubts.", "r²SCAN": 2.57, "PBEsol": 2.41, "RPBE": 2.69}, {"member": "amorphous WN", "r²SCAN": 3.71, "PBEsol": 3.71, "RPBE": 3.83}, {"member": "amorphous WSi₂", "note": "Its record lists doubts.", "r²SCAN": 3.77, "PBEsol": 3.6, "RPBE": 3.78}, {"member": "amorphous W₂N", "note": "The mean activation energies are over only 2 of the 3 cells. Its record lists doubts.", "r²SCAN": 4.18, "PBEsol": 4.12, "RPBE": 4.25}]}, {"quantity": "the activation energy of diffusion: the highest saddle on the lowest endless chain, over the lowest site, in eV", "methods_and_checks": [{"for": ["amorphous Co₅₅W₄₅"], "about": "Plane-wave PAW DFT in VASP 6.6.1, as means over periodic cells of 100 to 120 atoms that learned potentials quenched. The learned potential PET-MAD-S 1.6 mapped the guest's sites and hops. PBEsol chose among them, and relaxed the lowest site and the highest saddle. r²SCAN and RPBE are single points on those structures, scaled to their own volumes of the host, and may themselves prefer others. r²SCAN overstates this host's moments. No value includes vibrations, and the search can miss a lower site or chain. Between the cells of one glass, the activation energy of diffusion has a standard deviation of about 15%. The solution energy's is 0.06 eV for H in alloys and 0.2 eV in nitrides and carbides (of a typical 0.4 eV), 0.2 to 0.3 eV for N, O and F (about 10%), 0.3 to 0.4 eV for B, C and Cl (35 to 50%), and 0.2, 0.45 and 0.7 eV for He, S and Ar (about 20%). Br's is 0.7 eV, as large as its typical value. A smaller difference between two hosts may be chance. This sort of case hasn't been checked against measurements. For H in metallic glasses, the same calculation mostly gave barriers that were too high, by 30 to 80%, and too low a D."}, {"for": ["amorphous MoN", "amorphous Ru₅₀Ta₅₀", "amorphous TaN", "amorphous Ta₂N", "amorphous Ta₃₆Si₁₄N₅₀", "amorphous Ta₄N₅", "amorphous TiN", "amorphous Ti₃₅Al₁₅N₅₀", "amorphous Ti₃₅Si₂₂N₄₃", "amorphous Ti₃₇Al₂₇C₃₆", "amorphous Ti₄₂Si₈N₅₀", "amorphous WN", "amorphous WSi₂", "amorphous W₂N"], "about": "Plane-wave PAW DFT in VASP 6.6.1, as means over periodic cells of 100 to 120 atoms that learned potentials quenched. The learned potential PET-MAD-S 1.6 mapped the guest's sites and hops. r²SCAN chose among them, and relaxed the lowest site and the highest saddle. PBEsol and RPBE are single points on those structures, scaled to their own volumes of the host, and may themselves prefer others. No value includes vibrations, and the search can miss a lower site or chain. Between the cells of one glass, the activation energy of diffusion has a standard deviation of about 15%. The solution energy's is 0.06 eV for H in alloys and 0.2 eV in nitrides and carbides (of a typical 0.4 eV), 0.2 to 0.3 eV for N, O and F (about 10%), 0.3 to 0.4 eV for B, C and Cl (35 to 50%), and 0.2, 0.45 and 0.7 eV for He, S and Ar (about 20%). Br's is 0.7 eV, as large as its typical value. A smaller difference between two hosts may be chance. This sort of case hasn't been checked against measurements. For H in metallic glasses, the same calculation mostly gave barriers that were too high, by 30 to 80%, and too low a D."}], "members": [{"member": "amorphous Co₅₅W₄₅"}, {"member": "amorphous MoN", "note": "Its record lists doubts.", "r²SCAN": 2.98, "PBEsol": 2.82, "RPBE": 2.82}, {"member": "amorphous Ru₅₀Ta₅₀", "note": "Its record lists doubts.", "r²SCAN": 1.44, "PBEsol": 1.27, "RPBE": 1.4}, {"member": "amorphous TaN", "note": "Its record lists doubts.", "r²SCAN": 3.17, "PBEsol": 3.01, "RPBE": 3.1}, {"member": "amorphous Ta₂N", "note": "Its record lists doubts.", "r²SCAN": 2.78, "PBEsol": 2.59, "RPBE": 2.78}, {"member": "amorphous Ta₃₆Si₁₄N₅₀", "note": "Its record lists doubts.", "r²SCAN": 2.61, "PBEsol": 2.49, "RPBE": 2.55}, {"member": "amorphous Ta₄N₅", "note": "Its record lists doubts.", "r²SCAN": 2.88, "PBEsol": 2.7, "RPBE": 2.74}, {"member": "amorphous TiN", "r²SCAN": 2.16, "PBEsol": 2.04, "RPBE": 2.05}, {"member": "amorphous Ti₃₅Al₁₅N₅₀", "note": "The mean activation energies are over only 2 of the 3 cells. Its record lists doubts.", "r²SCAN": 1.99, "PBEsol": 1.95, "RPBE": 1.93}, {"member": "amorphous Ti₃₅Si₂₂N₄₃", "note": "Its record lists doubts.", "r²SCAN": 2.35, "PBEsol": 2.15, "RPBE": 2.25}, {"member": "amorphous Ti₃₇Al₂₇C₃₆", "note": "Its record lists doubts.", "r²SCAN": 1.42, "PBEsol": 1.3, "RPBE": 1.31}, {"member": "amorphous Ti₄₂Si₈N₅₀", "note": "Its record lists doubts.", "r²SCAN": 2.1, "PBEsol": 2.03, "RPBE": 2.11}, {"member": "amorphous WN", "r²SCAN": 2.96, "PBEsol": 2.98, "RPBE": 2.88}, {"member": "amorphous WSi₂", "note": "Its record lists doubts.", "r²SCAN": 2.58, "PBEsol": 2.43, "RPBE": 2.47}, {"member": "amorphous W₂N", "note": "The mean activation energies are over only 2 of the 3 cells. Its record lists doubts.", "r²SCAN": 3.17, "PBEsol": 3.13, "RPBE": 3.04}]}]}